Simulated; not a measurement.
{"title": "Infrared bands before and after a step. Co-reactant's ligand exchange, on α-cristobalite SiO₂(101) with 4.9 single silanols per nm²: first HfI₄ binds at O–H and loses I as HI; and in this step H₂O replaces the grafted group's I with OH, releasing HI", "sort": "co-reactant's ligand exchange", "process": "Steps of this sort occur in a co-reactant's half-cycle of atomic layer deposition. These molecules and this surface are one of many combinations that were calculated for comparison, and need not be a working process.", "equation": "O–HfI₃* + H₂O → O–HfI₂(OH)* + HI", "notation": "A star marks what is bound to the surface. The atoms before a grafted atom count the surface's hydrogens that its ligands have taken, and it may be bonded to more.", "surface": "α-cristobalite SiO₂(101) with 4.9 single silanols per nm², carrying the product of O–H* + HfI₄ → O–HfI₃* + HI. Its Hf atom is bonded to one O and one OH of the face's own", "molecules": ["HfI₄, hafnium tetraiodide", "H₂O, water", "HI, hydrogen iodide"], "series": [{"series": "on several surfaces: first HfI₄ binds at X–H and loses I as HI; and in this step H₂O replaces the grafted group's I with OH, releasing HI", "what_changes": "the surface", "here": "α-cristobalite SiO₂(101) with 4.9 single silanols per nm²"}, {"series": "on α-cristobalite SiO₂(101) with 4.9 single silanols per nm²: first MI₄ binds at O–H and loses I as HI; and in this step H₂O replaces the grafted group's I with OH, releasing HI", "what_changes": "the central atom M", "here": "Hf"}, {"series": "on α-cristobalite SiO₂(101) with 4.9 single silanols per nm²: first HfL₄ binds at O–H and loses L as HL; and in this step H₂O replaces the grafted group's L with OH, releasing HL", "what_changes": "the ligand L", "here": "I"}, {"series": "on α-cristobalite SiO₂(101) with 4.9 single silanols per nm²: first HfI₄ binds at O–H and loses I as HI; and in this step HY replaces the grafted group's I with Y, releasing HI", "what_changes": "the molecule HY", "here": "H₂O"}], "method": {"structures": "The slab was cut from the bulk crystal, with two sheets of tetrahedra. Its lowest layers are held at the bulk's places, and their cut bonds are capped with H. Its top was annealed with the learned potential PET-MAD-S 1.6, and r²SCAN+rVV10 then chose among several forms. The cell has r²SCAN+rVV10's own lattice constants. A learned potential (or in a few steps a rule) proposed the step's product, and r²SCAN+rVV10 in our DFT code relaxed it and the surface before the step. Lower forms may exist. The periodic cell is 12.86 by 12.86 Å at 99°, with about 10 Å of vacuum along z. For this record each method relaxed all but the 40 held atoms again, in that same cell, by our quasi-Newton optimiser on VASP's forces, to 0.015 eV/Å unless a doubt says otherwise.", "dft": "Plane-wave PAW DFT in VASP 6.6.1, with a cutoff of 520 eV, the Γ point alone, Gaussian smearing of 0.01 eV, a dipole correction, and no spin unless a note says so. A value is r²SCAN+rVV10's unless it names another method.", "vibrations": "Each method's force constants are from central differences of its forces, at ±0.03 Å, or ±0.015 Å for an H on C, N, O, F or another H. Only the atoms whose positions are listed move: the added and the reacting groups, some other groups whose bond to H the step stretches, shortens or turns, and some of the atoms that hold them. The others are held in place, and atoms that a translation of the slab relates share their constants.", "bands": "A band gathers nearby modes with one assignment, and gives their summed intensity and their mean wavenumber, weighted by the intensities of r²SCAN+rVV10's modes. Another method's modes, and those with every moving H replaced by D, are matched by overlap, and left out where that is poor. Modes under 300 cm⁻¹ aren't given, nor the slab's own, nor most that are dark because like groups move out of phase. A band's coupling is the kinetic energy that the held neighbours would have as free masses, as a share of its own. It's stated from 4%, where the band is less sure, and the band is left out from 8%, or from 30% for a ligand's own motion. Some that are given still lie among the slab's own phonons, and would mix with them.", "assignments": "Our code makes the assignments, by each bond's share of the potential energy and the bends' kinetic energies. Shares are rough for bends, and for bonds in a ring or a bridge, so a name with a share under half is unsure too. “On” lists a group's bonded neighbours, and a dash says nothing of a bond's order. A skeletal bend changes the directions of the named atom's bonds to heavy atoms. Its share is scaled down above 1100 cm⁻¹, where such motion is mostly recoil. A group is called hydrogen-bonded if its H points towards a C, N, O or F within 2.2 Å, and weakly so within 2.6 Å. Those limits are 2.3 and 2.9 Å for a heavier chalcogen or halogen, and 1.8 and 2.05 Å for a hydride. A force constant is the Cartesian one between the bond's two atoms, along the bond, and not a valence one.", "intensities": "An intensity is the usual double-harmonic one, per mole of cells, for only the named directions of the field. The normal one is from the slope of the whole cell's dipole, so it includes the slab's screening, and is that for a field in the vacuum. That slope is found from the forces in fields of ±0.1 V/Å in PBEsol, and otherwise from the displacements. The in-plane one sums both directions, from PBEsol's Born charges by perturbation theory, with no dipole correction. These are rough on so few k-points, and what their sum misses zero by is taken off the slab's own heavy atoms. ", "anharmonicity": "“With anharmonicity” is an estimate for stretches of H, which takes each bond as a Morse oscillator whose exponent is from DFT's forces at ±0.06 Å, with one exponent for all of a carbon's H. It's rough for hydrogen-bonded groups."}, "known_errors": ["Against 27 measured bands of groups on oxides and nitrides, mostly as powders or films, r²SCAN+rVV10's wavenumbers (with anharmonicity for stretches of H, and otherwise harmonic) are a median 1.5% off, or 27 cm⁻¹, with 11 too high. 25 are within 6%, and the worst is 9% off. Of 24 differences of 20 cm⁻¹ or more between like bands, 19 have the right sign, and their median error is 60%. 2 more measured bands couldn't be matched with a calculated one. 1 hadn't finished, and couldn't turn the verdict. That missed our marks, which were a median of 2.5%, nine in ten within 6%, four signs in five, and differences to 50%.", "Intensities weren't checked on surfaces. In 21 measured bands of 8 small gases, r²SCAN+rVV10's are a median 18% off, and lie between 0.7 and 1.6 times the measured ones, which are themselves unsure by 10 to 20%.", "The former's intensities of over 10 km/mol changed by a median of under 1% (at most 87%).", "The former's intensities of over 10 km/mol changed by a median 3% (at most 25%).", "Wavenumbers are unscaled, and are for this one structure at rest, with its periodic images moving in phase. Overtones, Fermi resonances, line widths, temperature, other conformers and sites, and coupling to groups that are held are all left out."], "before_the_step": {"moving_atoms": "HfSi₄H₃O₄I₃", "modes_given": "10 of 45", "bands": [{"assignment": "O–H stretch of weakly hydrogen-bonded OH on Si", "at": "O107", "modes": 1, "harmonic_per_cm": {"r²SCAN+rVV10": 3782, "rev-vdW-DF2": 3645, "PBEsol": 3620}, "with_anharmonicity_per_cm": 3590, "harmonic_with_D_per_cm": 2755, "bond_Å": {"r²SCAN+rVV10": 0.963, "rev-vdW-DF2": 0.974, "PBEsol": 0.977}, "force_constant_eV_per_Å2": 49.4, "hydrogen_bond": "2.49 Å from H to O"}, {"assignment": "O–H stretch of weakly hydrogen-bonded OH on Si", "at": "O97", "modes": 1, "harmonic_per_cm": {"r²SCAN+rVV10": 3712, "rev-vdW-DF2": 3568, "PBEsol": 3471}, "with_anharmonicity_per_cm": 3510, "harmonic_with_D_per_cm": 2704, "bond_Å": {"r²SCAN+rVV10": 0.966, "rev-vdW-DF2": 0.977, "PBEsol": 0.983}, "force_constant_eV_per_Å2": 47.2, "hydrogen_bond": "2.76 Å from H to I"}, {"assignment": "O–H stretch of hydrogen-bonded OH on Hf and Si", "at": "O105", "modes": 1, "harmonic_per_cm": {"r²SCAN+rVV10": 3491, "rev-vdW-DF2": 3341, "PBEsol": 3183}, "with_anharmonicity_per_cm": 3273, "harmonic_with_D_per_cm": 2543, "normal_intensity_km_per_mol": {"r²SCAN+rVV10": 0.8, "rev-vdW-DF2": 1.1, "PBEsol": 3.0}, "bond_Å": {"r²SCAN+rVV10": 0.98, "rev-vdW-DF2": 0.992, "PBEsol": 1.002}, "force_constant_eV_per_Å2": 41.9, "hydrogen_bond": "2.10 Å from H to O"}, {"assignment": "bend of OH on Hf and Si", "at": "O105", "modes": 1, "harmonic_per_cm": {"r²SCAN+rVV10": 1153, "rev-vdW-DF2": 1136, "PBEsol": 1176}, "harmonic_with_D_per_cm": 873}, {"assignment": "Si–O stretch of O on Hf and Si", "at": "O98", "share_percent": 52, "mixed_with": "Hf–O stretch of O on Hf and Si (27%)", "modes": 1, "harmonic_per_cm": {"r²SCAN+rVV10": 1018, "rev-vdW-DF2": 988, "PBEsol": 995}, "harmonic_with_D_per_cm": 1019, "bond_Å": {"r²SCAN+rVV10": 1.622, "rev-vdW-DF2": 1.633, "PBEsol": 1.632}, "force_constant_eV_per_Å2": 22.3}, {"assignment": "Si–O stretch of OH on Si", "at": "O107", "share_percent": 75, "mixed_with": "motion of the slab's own bonds (18%)", "modes": 1, "harmonic_per_cm": {"r²SCAN+rVV10": 987, "rev-vdW-DF2": 960, "PBEsol": 973}, "harmonic_with_D_per_cm": 961, "normal_intensity_km_per_mol": {"r²SCAN+rVV10": 1.1, "rev-vdW-DF2": 0.0, "PBEsol": 0.1}, "bond_Å": {"r²SCAN+rVV10": 1.612, "rev-vdW-DF2": 1.625, "PBEsol": 1.62}, "force_constant_eV_per_Å2": 29.5}, {"assignment": "Si–O stretch of OH on Si", "at": "O97", "share_percent": 64, "mixed_with": "motion of the slab's own bonds (22%)", "modes": 1, "harmonic_per_cm": {"r²SCAN+rVV10": 932, "rev-vdW-DF2": 905, "PBEsol": 911}, "harmonic_with_D_per_cm": 905, "bond_Å": {"r²SCAN+rVV10": 1.634, "rev-vdW-DF2": 1.648, "PBEsol": 1.644}, "force_constant_eV_per_Å2": 25.0}, {"assignment": "bend of OH on Si", "at": "O97 O107", "share_percent": 61, "mixed_with": "Si–O stretch of OH on Si (21%); motion of the slab's own bonds (17%)", "modes": 2, "harmonic_per_cm": {"r²SCAN+rVV10": 872, "rev-vdW-DF2": 852, "PBEsol": 860}, "range_per_cm": [866, 877], "by_field_per_cm": {"normal": 877, "in_plane": 871}}, {"assignment": "Si–O stretch of OH on Hf and Si", "at": "O105", "coupling_percent": 5, "modes": 1, "harmonic_per_cm": {"r²SCAN+rVV10": 817, "rev-vdW-DF2": 788, "PBEsol": 796}, "harmonic_with_D_per_cm": 803, "bond_Å": {"r²SCAN+rVV10": 1.679, "rev-vdW-DF2": 1.692, "PBEsol": 1.689}, "force_constant_eV_per_Å2": 18.0}], "strongest_left_out_for_their_coupling": ["torsion of OH on Si", "bend of OH on Hf and Si", "skeletal bend at Hf on three I and two O", "Hf–O stretch of OH on Hf and Si"], "agreement": "rev-vdW-DF2's wavenumbers lie a mean 3.1% below r²SCAN+rVV10's, and it agrees on the order of 12 of 12 pairs of bands 20 to 200 cm⁻¹ apart. PBEsol's wavenumbers lie a mean 3.1% below r²SCAN+rVV10's, and it agrees on the order of 12 of 12 pairs of bands 20 to 200 cm⁻¹ apart."}, "after_the_step": {"moving_atoms": "HfSi₄H₄O₅I₂", "modes_given": "15 of 48", "bands": [{"assignment": "O–H stretch of OH on Si", "at": "O107", "modes": 1, "harmonic_per_cm": {"r²SCAN+rVV10": 3814, "rev-vdW-DF2": 3665, "PBEsol": 3623}, "with_anharmonicity_per_cm": 3627, "harmonic_with_D_per_cm": 2778, "bond_Å": {"r²SCAN+rVV10": 0.962, "rev-vdW-DF2": 0.973, "PBEsol": 0.977}, "force_constant_eV_per_Å2": 50.0}, {"assignment": "O–H stretch of OH on Hf", "at": "O116", "modes": 1, "harmonic_per_cm": {"r²SCAN+rVV10": 3806, "rev-vdW-DF2": 3690, "PBEsol": 3701}, "with_anharmonicity_per_cm": 3621, "harmonic_with_D_per_cm": 2770, "bond_Å": {"r²SCAN+rVV10": 0.962, "rev-vdW-DF2": 0.972, "PBEsol": 0.973}, "force_constant_eV_per_Å2": 49.6}, {"assignment": "O–H stretch of hydrogen-bonded OH on Hf and Si", "at": "O105", "share_percent": 72, "mixed_with": "O–H stretch of hydrogen-bonded OH on Si (28%)", "modes": 1, "harmonic_per_cm": {"r²SCAN+rVV10": 3520, "rev-vdW-DF2": 3356, "PBEsol": 3087}, "with_anharmonicity_per_cm": 3300, "harmonic_with_D_per_cm": 2563, "bond_Å": {"r²SCAN+rVV10": 0.98, "rev-vdW-DF2": 0.994, "PBEsol": 1.011}, "force_constant_eV_per_Å2": 42.1, "hydrogen_bond": "2.10 Å from H to O"}, {"assignment": "O–H stretch of hydrogen-bonded OH on Si", "at": "O97", "share_percent": 72, "mixed_with": "O–H stretch of hydrogen-bonded OH on Hf and Si (28%)", "modes": 1, "harmonic_per_cm": {"r²SCAN+rVV10": 3477, "rev-vdW-DF2": 3304, "PBEsol": 2980}, "with_anharmonicity_per_cm": 3247, "harmonic_with_D_per_cm": 2538, "bond_Å": {"r²SCAN+rVV10": 0.976, "rev-vdW-DF2": 0.989, "PBEsol": 1.008}, "force_constant_eV_per_Å2": 42.3, "hydrogen_bond": "1.81 Å from H to O"}, {"assignment": "bend of OH on Hf and Si", "at": "O105", "modes": 1, "harmonic_per_cm": {"r²SCAN+rVV10": 1170, "rev-vdW-DF2": 1177, "PBEsol": 1274}, "harmonic_with_D_per_cm": 887}, {"assignment": "Si–O stretch of O on Hf and Si", "at": "O98", "share_percent": 54, "mixed_with": "Hf–O stretch of O on Hf and Si (25%)", "modes": 1, "harmonic_per_cm": {"r²SCAN+rVV10": 1014, "rev-vdW-DF2": 981}, "harmonic_with_D_per_cm": 1016, "bond_Å": {"r²SCAN+rVV10": 1.622, "rev-vdW-DF2": 1.633, "PBEsol": 1.632}, "force_constant_eV_per_Å2": 23.4}, {"assignment": "Si–O stretch of OH on Si", "at": "O97 O107", "share_percent": 72, "mixed_with": "motion of the slab's own bonds (19%)", "modes": 2, "harmonic_per_cm": {"r²SCAN+rVV10": 979, "rev-vdW-DF2": 952, "PBEsol": 975}, "range_per_cm": [961, 985], "by_field_per_cm": {"normal": 967, "in_plane": 980}, "harmonic_with_D_per_cm": 954, "bond_Å": {"r²SCAN+rVV10": 1.618, "rev-vdW-DF2": 1.631, "PBEsol": 1.626}, "force_constant_eV_per_Å2": 28.0}, {"assignment": "bend of OH on Si", "at": "O97 O107", "share_percent": 63, "mixed_with": "Si–O stretch of OH on Si (18%)", "modes": 2, "harmonic_per_cm": {"r²SCAN+rVV10": 880, "rev-vdW-DF2": 864, "PBEsol": 900}, "range_per_cm": [865, 882], "by_field_per_cm": {"normal": 875, "in_plane": 882}}, {"assignment": "Si–O stretch of OH on Hf and Si", "at": "O105", "coupling_percent": 5, "modes": 1, "harmonic_per_cm": {"r²SCAN+rVV10": 820, "rev-vdW-DF2": 791, "PBEsol": 799}, "harmonic_with_D_per_cm": 802, "bond_Å": {"r²SCAN+rVV10": 1.681, "rev-vdW-DF2": 1.693, "PBEsol": 1.691}, "force_constant_eV_per_Å2": 17.9}, {"assignment": "torsion of OH on Si", "at": "O97", "share_percent": 38, "mixed_with": "bend of OH on Hf (35%)", "coupling_percent": 5, "modes": 1, "harmonic_per_cm": {"r²SCAN+rVV10": 748, "rev-vdW-DF2": 733}, "harmonic_with_D_per_cm": 530}, {"assignment": "Hf–O stretch of OH on Hf", "at": "O116", "share_percent": 44, "mixed_with": "motion of the slab's own bonds (25%); Hf–O stretch of O on Hf and Si (17%)", "coupling_percent": 22, "modes": 2, "harmonic_per_cm": {"r²SCAN+rVV10": 591, "rev-vdW-DF2": 574, "PBEsol": 577}, "harmonic_with_D_per_cm": 588, "bond_Å": {"r²SCAN+rVV10": 1.973, "rev-vdW-DF2": 1.985, "PBEsol": 1.988}, "force_constant_eV_per_Å2": 18.0}, {"assignment": "torsion of OH on Hf", "at": "O116", "share_percent": 77, "coupling_percent": 25, "modes": 1, "harmonic_per_cm": {"r²SCAN+rVV10": 369, "rev-vdW-DF2": 337, "PBEsol": 348}}], "strongest_left_out_for_their_coupling": ["bend of OH on Hf and Si", "Hf–O stretch of OH on Hf and Si", "bend of OH on Hf", "skeletal bend at Hf on two I and three O"], "agreement": "rev-vdW-DF2's wavenumbers lie a mean 3.4% below r²SCAN+rVV10's, and it agrees on the order of 12 of 12 pairs of bands 20 to 200 cm⁻¹ apart. PBEsol's wavenumbers lie a mean 3.4% below r²SCAN+rVV10's, and it agrees on the order of 5 of 5 pairs of bands 20 to 200 cm⁻¹ apart."}, "difference_spectrum": {"about": "r²SCAN+rVV10's harmonic spectrum of the moving groups alone, after the step less before, for a field along the normal, with Gaussian lines 20 cm⁻¹ wide at half height. These are its largest peaks above 1080 cm⁻¹ that come from the bands given, each as the km/mol of one line of the same height. A band that only shifts makes a loss beside a gain, though one of the two can be too low or too weak to be listed. Gases aren't included. Nor are any groups that were held, whose intensities can change by as much or more, as an adsorbate screens or turns them.", "peaks": [{"per_cm": 3807, "mostly": "O–H stretch of OH on Hf"}, {"per_cm": 3780, "mostly": "O–H stretch of weakly hydrogen-bonded OH on Si"}, {"per_cm": 3712, "mostly": "O–H stretch of weakly hydrogen-bonded OH on Si"}, {"per_cm": 3520, "mostly": "O–H stretch of hydrogen-bonded OH on Hf and Si"}, {"per_cm": 3477, "mostly": "O–H stretch of hydrogen-bonded OH on Si"}, {"per_cm": 1172, "mostly": "bend of OH on Hf and Si"}, {"per_cm": 1152, "mostly": "bend of OH on Hf and Si"}], "held_groups": "By PBEsol's forces in fields of ±0.1 V/Å, and with each bond as a local mode, the held bonds' stretches' summed normal intensity goes from 180 to 218 km/mol for 4 O–H."}, "run_times": ["r²SCAN+rVV10 relaxation in VASP, after a rough warm-up in PBEsol, 2 runs (115 to 116 atoms): 1,327 to 1,368 s each on 32 vCPUs (AMD EPYC, Intel Xeon).", "r²SCAN+rVV10 force constants and dipole derivatives by finite differences in VASP, after a rough warm-up in PBEsol, 15 runs (115 to 116 atoms): 1,056 to 7,529 s each on 32 vCPUs (AMD EPYC, Intel Xeon).", "rev-vdW-DF2 relaxation in VASP, after a rough warm-up in PBEsol, 2 runs (115 to 116 atoms): 896 to 2,942 s each on 16 vCPUs (AMD EPYC, Intel Xeon).", "rev-vdW-DF2 force constants and dipole derivatives by finite differences in VASP, after a rough warm-up in PBEsol, 13 runs (115 to 116 atoms): 1,186 to 8,626 s each on 16 vCPUs (AMD EPYC, Intel Xeon).", "PBEsol relaxation in VASP, after a rough warm-up in PBEsol, 2 runs (115 to 116 atoms): 825 to 1,400 s each on 16 vCPUs (AMD EPYC).", "PBEsol force constants and dipole derivatives by finite differences in VASP, after a rough warm-up in PBEsol, 13 runs (115 to 116 atoms): 631 to 5,355 s each on 16 vCPUs (AMD EPYC, Intel Xeon).", "PBEsol Born charges by perturbation theory in VASP, after a rough warm-up in PBEsol, 2 runs (115 to 116 atoms): 4,382 to 13,496 s each on 16 vCPUs (AMD EPYC).", "PBEsol forces in two fields along the normal in VASP, after a rough warm-up in PBEsol, 2 runs (115 to 116 atoms): 405 to 497 s each on 16 vCPUs (AMD EPYC, Intel Xeon)."]}